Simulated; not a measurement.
{"formula": "NbSe3", "space_group": "P2_1/m", "property": "the elastic constants, and the bulk, shear and Young's moduli", "method": {"name": "small strains, starting from the crystal as relaxed in PBE+D3", "program": "our DFT code", "run_in": "PBE+D3", "as_run": ["Our DFT code strained the relaxed crystal, in PBE+D3."], "by_quantity": ["bulk modulus: PBE+D3, Hill's mean"], "in_general": "The cell is strained slightly along each independent direction, its atoms are relaxed, and the elastic constants are read from the stresses, in the ground state's own method and magnetic order. The moduli are Hill's means for a dense polycrystal at 0 K. They say how a perfect crystal gives at first, and nothing of when it yields or breaks. Our DFT code, VASP or ABINIT gives the forces and stresses, and our own scripts fit the constants to them. Outside our DFT code they also relax the atoms, and they correct VASP's stress for its cutoff."}, "notes": ["Our DFT code strained the relaxed crystal, in PBE+D3."], "caution": "Some of these results are doubtful; see the notes after them.", "values": {"bulk_modulus_in_GPa": 51, "shear_modulus_in_GPa": 29, "Young's_modulus_in_GPa": 74}, "structure": {"cell": {"a": 9.921, "b": 3.458, "c": 15.354, "beta": 107.93}, "sites": [["Nb", "2e", 0.0392, 0.25, 0.3817], ["Nb", "2e", 0.329, 0.25, 0.0375], ["Nb", "2e", 0.3898, 0.25, 0.7074], ["Se", "2e", 0.1251, 0.25, 0.5678], ["Se", "2e", 0.3997, 0.25, 0.2246], ["Se", "2e", 0.4622, 0.25, 0.905], ["Se", "2e", 0.575, 0.25, 0.4134], ["Se", "2e", 0.7471, 0.25, 0.5844], ["Se", "2e", 0.7807, 0.25, 0.2507], ["Se", "2e", 0.8327, 0.25, 0.0796], ["Se", "2e", 0.8458, 0.25, 0.9246], ["Se", "2e", 0.9324, 0.25, 0.7405]], "relaxed_in": "PBE+D3", "starting_structure": "a measured one from the Crystallography Open Database"}, "notes_on_the_results": {"notes": ["Elastic constants in GPa (atoms relaxed under strains of about 2%, x along a and y in the plane of a and b): C₁₁ = 67.2, C₁₂ = 21.7, C₁₃ = 33.1, C₂₂ = 153, C₂₃ = 25.6, C₃₃ = 110, C₄₄ = 34.2, C₅₅ = 28.3, C₆₆ = 21.6, C₁₅ = 1.8, C₂₅ = 4.3, C₃₅ = 18.3, C₄₆ = 13.3.", "A polycrystal, by Hill's mean: bulk modulus 51.4 GPa, shear modulus 29.3 GPa, Young's modulus 73.8 GPa, Poisson's ratio 0.26.", "A strain moves atoms by up to 0.12 Å, so a constant may depend on the strain's size."]}, "run_times": {"this_calculation": ["Our DFT code, PBE+D3 relaxation in a fixed cell for the elastic constants, 19 runs (24 atoms, 360 k-points): from 3.2 min (5 steps) to 24 min (7 steps) on 16 vCPUs, summing to 2.9 h.", "Our DFT code, PBE+D3 single point for the elastic constants (24 atoms, 360 k-points): 33 s on 16 vCPUs (AMD EPYC).", "Together these used 46 vCPU-hours."]}}